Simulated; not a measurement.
{"step": "Al(Me-amd)I2* → AlI2* + Me-amd*", "abbreviations": {"Me-amd": "N,N'-dimethylacetamidinate, C4H9N2"}, "face": "η₂-CuAl(001)", "about": "Part of a network of reactions for the thermal atomic layer deposition of CuAl on itself. The slab was cut from the crystal at rev-vdW-DF2's lattice (a = 12.064, b = 4.085, c = 6.914 Å), and is 11.3 Å thick, with its lowest 70% of atoms held and Al and Cu outermost. That cell is monoclinic, with β = 124.9°. In rev-vdW-DF2 it had the lowest surface energy of 43 endings of 6 low-index faces that aren't polar, each in its smallest cell, at chemical potentials midway between those of the film's equilibria with its two neighbouring solids. In rev-vdW-DF2's tests of this slab with Cl, CO and an adatom, a finer k-mesh than the energies' moved an energy of adsorption by up to 0.02 eV (1.6%), a wider cell (where the site was the same) by 0.01 eV (1.1%), and more held layers by 0.05 eV (3.6%), where the percentages are of those energies' mean size. The film is taken to be this form of the crystal, though it may grow in another, or be amorphous.", "method": "Plane-wave PAW DFT in our DFT code. rev-vdW-DF2 made the structures and vibrations, from starts that learned potentials proposed, and r²SCAN+rVV10, optB88-vdW and RPBE are single points on those structures. optB88-vdW is close kin to rev-vdW-DF2, so their agreement shows little, and RPBE has no dispersion, so it binds large fragments too weakly. A star marks what is adsorbed. Each fragment is alone in its cell on a clean face, where a film that grows is crowded and rough. Energies are electronic, with no zero-point energy unless they say so. The slab is Al60Cu55, with its lowest 80 atoms held, in a cell of 1.23 nm² by 30 Å, with a dipole correction. Its k-mesh is 2×2 shifted for structures and 3×3 shifted for energies, which are extrapolated from a Gaussian smearing of 0.2 eV. Each energy had a search for lower electronic states. rev-vdW-DF2's also tested for a magnet, and the other methods have spin only where it found one. Wavenumbers are with the slab held still, so by the reduced mass the stretch of a bond to one of its atoms is too low, by up to about half where that atom is much the lighter. Reactants and products are each at their lowest found, and apart, from runs that aren't among those timed here. Free molecules and solids were relaxed in rev-vdW-DF2 too, in cells and meshes of their own, and each method has one cutoff for them and the slab. Atoms count as bonded within 1.22 times the sum of their covalent radii plus 0.1 Å, and hollows of different stacking aren't told apart.", "search": "The learned potential PET-MAD began 32 scans, and refined the lowest, which it also tried at 24 other places. Another learned potential climbed from 32 copies of the lowest tops. DFT tried 1 of the lowest paths, and a lower one may exist. Moves between sites and conformers are taken to be faster than the step. One calculator jumped between all these structures, which is the likely cause of any warning on its trajectory's energy.", "known_errors": ["Against 15 barriers of small molecules on Ru, Rh, Ir and NiAl, derived from measurements (three are those of functionals that match molecular beams, one of them RPBE), the mean absolute error was 0.41 eV (46% of the mean size) in rev-vdW-DF2, 0.50 (55%) in r²SCAN+rVV10, 0.35 (39%) in optB88-vdW and 0.16 (18%) in RPBE. On average rev-vdW-DF2 put the 7 from the gas 0.56 eV (77%) too low, the 5 splittings on the surface 0.29 eV (31%) too low and the 3 recombinations 0.28 eV (22%) too high. In rev-vdW-DF2, 29 differences between them of over 0.2 eV (0.87 on average) were 58% off, and 86% had the right sign. So rev-vdW-DF2 missed our pass mark (0.2 eV and 25%, with differences under 50% off and 85% right in sign). RPBE met it. Trends between faces are barely tested. No measured case had a halogen, a precursor or a large ligand, or was on Mo or a silicide.", "In all 26 whole reactions that were checked against tabulated enthalpies (of metal halides, carbonyls and RuO₄), all four methods put the way from the gaseous precursor to the film too far uphill, by a mean 1.6 to 1.9 eV a molecule (47% to 57% of the mean size). Their spread doesn't show this error, and how it's shared among the steps is unknown.", "A random 162 steps were searched again on PET-MAD alone, about three times as hard and from another seed. In rev-vdW-DF2 its top was over 0.1 eV lower (about 14% of a typical barrier) in 24, and that much higher in 11. Only 10 of the lower ones were converged saddles that lead to the products, and those were at most 0.5 eV lower.", "As a test of the program alone, VASP made r²SCAN+rVV10 single points on the same structures for 1099 steps of smaller fragments without spin. Its barriers differed from our DFT code's by a mean 0.004 eV (0.6% of their mean size), and by at most 0.03."], "outcome": "The top is a saddle that was converged on DFT's forces, with a negative curvature along its mode. DFT relaxations from its two sides gave the structures before and after it. Those could stop at 0.05 eV/Å, so either may be a shelf and no true minimum.", "top_above_the_reactants_eV": {"rev-vdW-DF2": 0.6, "r²SCAN+rVV10": 0.54, "optB88-vdW": 0.64, "RPBE": 0.22, "range": "0.42 eV, 84% of their mean size (0.10 eV without RPBE)"}, "top_above_the_free_molecule_eV": {"rev-vdW-DF2": -2.14, "r²SCAN+rVV10": -2.21, "optB88-vdW": -2.29, "RPBE": -0.44, "range": "1.85 eV, 105% of their mean size (0.15 eV without RPBE)", "signs": "agree"}, "reaction_energy_eV": {"rev-vdW-DF2": 0.27, "r²SCAN+rVV10": 0.22, "optB88-vdW": 0.34, "RPBE": -0.24, "range": "0.58 eV, 217% of their mean size (0.12 eV without RPBE)", "signs": "differ, but only by RPBE's"}, "rates": {"about": "By transition-state theory, at kT/h over the highest in free energy of the top and the two sides, with no tunnelling, diffusion or count of equivalent paths. Where two fragments meet, a constant is per site, and is to be multiplied by both coverages. The adsorbate's atoms vibrate harmonically on a rigid slab, with imaginary modes and those under 50 cm⁻¹ raised to that, which understates the entropy of what is loosely bound.", "°C": [200, 300, 400], "forward": {"rev-vdW-DF2_zero_point_change_to_the_top_eV": 0.01, "rev-vdW-DF2_prefactor_over_the_top_at_300_°C_per_s": "5.5e+13", "log10_rate_constant_per_s": {"rev-vdW-DF2": [7.2, 8.4, 9.2], "r²SCAN+rVV10": [7.8, 8.9, 9.6], "optB88-vdW": [6.7, 8.0, 8.9], "RPBE": [11.2, 11.7, 12.0], "range": [4.5, 3.7, 3.1], "range_without_RPBE": [1.1, 0.9, 0.7]}}, "backward": {"rev-vdW-DF2_zero_point_change_to_the_top_eV": 0.0, "rev-vdW-DF2_prefactor_over_the_top_at_300_°C_per_s": "9.7e+11", "log10_rate_constant_per_s": {"rev-vdW-DF2": [8.5, 9.1, 9.6], "r²SCAN+rVV10": [8.6, 9.2, 9.6], "optB88-vdW": [8.9, 9.4, 9.8], "RPBE": [7.1, 8.0, 8.6], "range": [1.8, 1.4, 1.2], "range_without_RPBE": [0.4, 0.3, 0.2]}}, "from_the_gas": {"about": "Of an ideal gas that is trapped at every collision, and then either leaves or takes this step, on 15 sites a nm².", "collisions_per_site_and_s_at_10_Pa": [4200.0, 3800.0, 3500.0], "log10_chance_per_collision": {"rev-vdW-DF2": [0.0, 0.0, 0.0], "r²SCAN+rVV10": [0.0, 0.0, 0.0], "optB88-vdW": [0.0, 0.0, 0.0], "RPBE": [-3.9, -4.5, -5.0], "range": [3.9, 4.5, 5.0], "range_without_RPBE": [0.0, 0.0, 0.0]}}}, "in_rev-vdW-DF2": {"apart": {"Al(Me-amd)I2*": "Al to 2 Al and 1 Cu; N to 1 Al (×2); C to 1 Al; I to 1 Al (×2)", "AlI2*": "Al to 3 Al and 2 Cu; I to 1 Al (×2)", "Me-amd*": "N to 1 Al (×2)"}, "along_the_path": {"before": {"eV_against_the_top_on_the_structures_mesh": -0.01, "parting_Al1–N6_Å": 2.22, "bonded": "Al to 2 Al and 1 Cu; N to 1 Al (×2); I to 1 Al"}, "top": {"eV_against_the_top_on_the_structures_mesh": 0.0, "parting_Al1–N6_Å": 2.52, "bonded": "Al to 2 Al and 1 Cu; N to 1 Al (×2); I to 1 Al"}, "after": {"eV_against_the_top_on_the_structures_mesh": -0.2, "parting_Al1–N6_Å": 3.98, "bonded": "Al to 2 Al and 1 Cu; N to 1 Al (×2); I to 1 Al"}}, "at_the_top": {"bonds_to_the_slab_Å": {"Al1–Cu(s)": [2.3], "Al1–Al(s)": [3.0, 3.15], "N6–Al(s)": [2.02], "N12–Al(s)": [1.97], "I17–Al(s)": [2.87]}, "own_bonds_Å": {"C2–N6": 1.48, "N6–C7": 1.37, "C7–C8": 1.5, "C7–N12": 1.33, "N12–C13": 1.48, "Al1–I17": 2.75, "Al1–I18": 2.56}, "bader_charge_e": -0.8, "bader_charges_e": {"Al1": 1.62, "C2": 0.28, "N6": -1.39, "C7": 0.97, "C8": 0.01, "N12": -1.35, "C13": 0.29, "I17": -0.73, "I18": -0.71}, "work_function_eV": {"clean": 4.09, "with_it": 3.82}, "d_band_centre_of_the_bonded_atoms_when_clean_eV": -3.45, "largest_move_of_a_slab_atom_Å": 0.42, "wavenumbers_cm-1": "73i 21 29 33 53 69 80 90 104 117 126 156 206 223 234 241 259 280 335 370 379 444 509 552 620 813 940 998 1013 1081 1082 1091 1109 1140 1313 1350 1366 1405 1411 1421 1434 1439 1451 1460 1491 2913 2913 2955 2971 2975 3001 3006 3012 3089", "structure_Å": "Al1 0.00 0.00 2.20; C2 -3.19 0.17 2.82; H3 -3.09 1.13 2.29; H4 -4.26 -0.10 2.81; H5 -2.86 0.33 3.85; N6 -2.38 -0.84 2.11; C7 -2.31 -2.07 2.70; C8 -2.88 -2.21 4.09; H9 -2.31 -1.62 4.82; H10 -3.91 -1.84 4.10; H11 -2.90 -3.25 4.42; N12 -1.76 -3.12 2.09; C13 -1.38 -4.27 2.94; H14 -0.67 -4.89 2.37; H15 -0.87 -3.93 3.86; H16 -2.24 -4.91 3.20; I17 -0.26 2.64 2.93; I18 0.88 -1.19 4.29; Al(s) -2.18 -0.33 0.16; Cu(s) 0.33 0.00 -0.08; Al(s) -0.70 2.27 0.12; Al(s) -1.93 -3.72 0.23"}}, "notes": ["No barrier was sought between the gas and its adsorbed state."], "run_times": ["a search for a fragment's poses with the learned potential PET-MAD (133 atoms): 1,596 s on 16 vCPUs (Intel Xeon).", "a search for a step's saddles with the learned potential PET-MAD (133 atoms): 1,547 s on 16 vCPUs (Intel Xeon).", "rev-vdW-DF2 search for a saddle and its ends in our DFT code, with the learned potential PET-MAD choosing the steps (133 atoms): 879 s on 16 vCPUs (Intel Xeon).", "rev-vdW-DF2 relaxation of a slab in our DFT code (115 atoms): 109 s on 16 vCPUs (Intel Xeon).", "rev-vdW-DF2 single point on a slab in our DFT code, with a search for lower electronic states, 3 runs (115 to 133 atoms): 36 to 1,098 s each on 16 vCPUs (AMD EPYC, Intel Xeon).", "r²SCAN+rVV10 single point on a slab in our DFT code, with a search for lower electronic states, 2 runs (115 to 133 atoms): 228 to 441 s each on 16 vCPUs (AMD EPYC, Intel Xeon).", "optB88-vdW single point on a slab in our DFT code, with a search for lower electronic states, 2 runs (115 to 133 atoms): 113 to 135 s each on 16 vCPUs (Intel Xeon).", "RPBE single point on a slab in our DFT code, with a search for lower electronic states, 2 runs (115 to 133 atoms): 73 to 85 s each on 16 vCPUs (AMD EPYC, Intel Xeon).", "searches for saddles and their ends with a learned potential, and not DFT (133 atoms): 19 s on one shared H100.", "rev-vdW-DF2 force constants of an adsorbate by finite differences in our DFT code, 3 runs (133 atoms): 952 to 1,738 s each on 16 vCPUs (AMD EPYC, Intel Xeon)."]}